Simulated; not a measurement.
{"formula": "Ba3LaIr2O9", "space_group": "P6_3/mmc", "property": "relaxed structure and formation energy", "method": {"name": "r²SCAN", "program": "our DFT code", "known_error": "On oxides and halides in our tests, it missed measured formation enthalpies by 0.07 eV per atom and volumes by 1% on average. Its competing phases and elements may have used any of our builds. Put on one zero, their energies agreed within 0.13 meV per atom in nine of ten, but about one magnetic run in fifty ended in another state."}, "notes": ["A learned potential took the relaxation's first steps, and DFT finished it. No distortion of lower symmetry was looked for, except any that an order of spins or orbitals brings, so the crystal may be unstable against one.", "The values with spin–orbit coupling rest on a further run, with no atom moved and the spins started along c. All the others leave it out. In our tests on six compounds, our DFT code and VASP differed by 0.01 eV per atom on average in the coupling's effect on the formation energy.", "The hull is built from a list of measured and predicted phases of these elements, in the same method. Most of those were relaxed by a learned potential and then loosely by DFT, which in a few left the potential's cell as it was.", "In our tests the cohesive energies of 22 transition metals missed by 0.4 eV per atom on average, and a compound carries its elements' errors in proportion.", "The states at the Fermi level are averaged over about 0.1 eV.", "A label such as Ba1 counts that element's sites, in the structure's order.", "The formation energy is relative to bcc Ba, double hcp La, fcc Ir and O₂ molecules.", "The relaxed crystal is itself among the listed phases, one from the Materials Project.", "Without a U, r²SCAN can turn an insulating oxide or halide with moments into a metal.", "r²SCAN can give a metal moments that are too large, or that the real one lacks, and can choose the wrong order."], "caution": "Some of these results are doubtful; see the notes after them.", "values": {"formation_energy_eV_per_atom": -2.305, "energy_above_hull_meV_per_atom": 0, "cohesive_energy_eV_per_atom": 5.63, "band_gap_eV": 0.0, "states_at_fermi_level_per_eV_per_atom": 0.31, "unenhanced_sommerfeld_coefficient_mJ_per_K2_per_mol_of_atoms": 0.73, "density_g_per_cm3": 7.75, "volume_Å3_per_atom": 15.41, "magnetic_order": "ferromagnetic", "kind_of_order_is_decided_in_this_method": false, "net_moment_μB_per_formula_unit": 0.98, "formation_energy_with_spin_orbit_eV_per_atom": -2.319, "band_gap_with_spin_orbit_eV": 0.0, "dimensions_of_bonding": 3, "is_polar": false, "nearest_neighbours_Å": {"Ir–O": 1.94, "La–O": 2.33, "Ba–O": 2.83}, "neighbours": {"Ba1": "12 O (6 at 2.98 and 6 at 2.99 Å) [BaO₁₂ anticuboctahedron]", "Ba2": "12 O (3 at 2.83, 6 at 2.98 and 3 at 3.39 Å) [BaO₁₂ cuboctahedron]", "La": "6 O at 2.33 Å [LaO₆ octahedron, angles 87 to 93°]", "Ir": "6 O (3 at 1.94 and 3 at 2.05 Å) and 1 Ir at 2.47 Å [IrO₆ octahedron]", "O1": "2 Ir at 2.05 Å (74° apart) and 4 Ba (2 at 2.83 and 2 at 2.98 Å)", "O2": "1 Ir at 1.94 Å, 1 La at 2.33 Å and 4 Ba (2 at 2.98, 1 at 2.99 and 1 at 3.39 Å)"}, "shortest_distances_of_other_pairs_Å": {"Ba–Ir": 3.57, "Ba–La": 3.77}, "lowest_mixture_of_other_formulas": [{"formula": "Ba4LaIr3O12", "space_group": "C2/m", "share_of_atoms": 0.667, "formation_energy_eV_per_atom": -2.188, "structure_is_by_analogy": true}, {"formula": "Ba2LaIrO6", "space_group": "R-3", "share_of_atoms": 0.333, "formation_energy_eV_per_atom": -2.533, "structure_is_from": "the Materials Project"}], "energy_above_that_mixture_meV_per_atom": -2}, "structure": {"cell": {"a": 5.953, "c": 15.066}, "sites": [["Ba", "2b", 0, 0, 0.25], ["Ba", "4f", "1/3", "2/3", 0.1046], ["La", "2a", 0, 0, 0], ["Ir", "4f", "1/3", "2/3", 0.668], ["O", "6h", 0.5078, 0.0156, 0.25], ["O", "12k", 0.1791, 0.3582, 0.5942]], "relaxed_in": "r²SCAN", "before_relaxation": {"source": "a calculated one from the Materials Project", "space_group": "P6_3/mmc", "cell": {"a": 6.026, "c": 15.169}, "sites": [["Ba", "2b", 0, 0, 0.25], ["Ba", "4f", "1/3", "2/3", 0.1026], ["La", "2a", 0, 0, 0], ["Ir", "4f", "1/3", "2/3", 0.6667], ["O", "6h", 0.5093, 0.0186, 0.25], ["O", "12k", 0.1789, 0.3578, 0.5924]]}}, "notes_on_the_results": {"notes": ["Through its 12 O, Ba1 shares faces with 6 Ba, 2 La and 6 Ir, and corners with 12 Ba. Through its 12 O, Ba2 shares faces with 7 Ba, 3 La and 4 Ir, and corners with 9 Ba and 3 Ir. Through its 6 O, La shares faces with 8 Ba, and corners with 6 Ir. Through its 6 O, Ir shares faces with 7 Ba and 1 Ir, and corners with 3 Ba and 3 La.", "Another structure of this formula, one from the Materials Project in space group C2/c, is level with the crystal, and has nearly the same volume.", "The magnetic order is undecided, since the lowest states are too close to rank with confidence."]}, "run_times": {"relaxation_and_ground_state": ["The learned potential PET-MAD, first guess at the structure, which DFT may not use (30 atoms): 11 s on 4 vCPUs (AMD EPYC).", "Our DFT code, r²SCAN single point, 3 runs (30 atoms): from 28 s (108 k-points, light settings) to 41 s (32 k-points, spin-polarised) on 4 vCPUs (Intel Xeon), summing to 1.8 min.", "Our DFT code, r²SCAN single point, 17 runs (spin-polarised): from 13 s (30 atoms, 108 k-points, light settings) to 59 s (30 atoms, 50 k-points, light settings) on 16 vCPUs, summing to 8.7 min.", "Our DFT code, r²SCAN relaxation (30 atoms, 147 k-points, spin-polarised, 6 steps): 34 s on 16 vCPUs (AMD EPYC).", "Our DFT code, r²SCAN single point with band energies, 2 runs (30 atoms, 324 k-points, spin-polarised): 63 s (bands at 19 k-points) and 83 s (bands at 72 k-points) on 16 vCPUs (Intel Xeon).", "Our DFT code, r²SCAN single point with density of states (30 atoms, 50 k-points, 400-point k-mesh for the density of states, spin-polarised): 33 s on 16 vCPUs (Intel Xeon).", "Our DFT code, r²SCAN+SOC single point with density of states (30 atoms, 50 k-points, 400-point k-mesh for the density of states): 90 s on 16 vCPUs (Intel Xeon).", "Together these used 3.8 vCPU-hours."]}}